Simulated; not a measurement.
{"formula": "FrK5Br6", "space_group": "C2/m", "property": "relaxed structure and formation energy", "method": {"name": "r²SCAN+rVV10", "program": "dft", "known_error": "On compounds with a large volume per atom in our tests, it missed measured formation enthalpies by 0.06 eV per atom and volumes by 1.7% on average."}, "notes": ["A learned potential took the relaxation's first steps, and DFT finished it. No distortion of lower symmetry was looked for, except any that an order of spins or orbitals brings, so the crystal may be unstable against one.", "The values with spin–orbit coupling rest on a further run, with no atom moved. All the others leave it out.", "The hull is built from a list of measured and predicted phases of these elements, in the same method. Most of those were relaxed by a learned potential and then loosely by DFT, which in a few left the potential's cell as it was.", "A label such as K1 counts that element's sites, in the structure's order.", "The formation energy is relative to bcc Fr (a calculated form, as the solid has never been made), bcc K and solid Br₂.", "Our list of phases has no other structure of this formula, so none was compared.", "Nearly all the compounds of Fr from which the hull is built are copies of like elements' compounds, so a missing competing phase is likelier than usual.", "Francium has no stable isotope, so this crystal is radioactive.", "The gap of a halide in r²SCAN+rVV10 is typically 25 to 35% too narrow, by our tests.", "With spin–orbit coupling a gap in r²SCAN+rVV10 is usually too narrow, so it needn't be nearer the real one than the gap without."], "structure": {"cell": {"a": 8.218, "b": 14.209, "c": 8.194, "beta": 109.66}, "sites": [["Fr", "2a", 0, 0, 0], ["K", "2d", 0, 0.5, 0.5], ["K", "4g", 0, 0.3321, 0], ["K", "4h", 0, 0.1615, 0.5], ["Br", "4i", 0.2671, 0, 0.739], ["Br", "8j", 0.2347, 0.3226, 0.7386]], "relaxed_in": "r²SCAN+rVV10", "before_relaxation": {"source": "a guess, made by putting other elements into another crystal's structure, with its cell estimated from like compounds, by learned potentials and a fit to DFT's volumes", "space_group": "C2/m", "cell": {"a": 8.299, "b": 14.382, "c": 8.284, "beta": 109.63}, "sites": [["Fr", "2a", 0, 0, 0], ["K", "2d", 0, 0.5, 0.5], ["K", "4g", 0, 0.3324, 0], ["K", "4h", 0, 0.1633, 0.5], ["Br", "4i", 0.263, 0, 0.7404], ["Br", "8j", 0.2376, 0.3249, 0.7413]]}}, "values": {"formation_energy_eV_per_atom": -1.955, "energy_above_hull_meV_per_atom": 27, "band_gap_eV": 4.79, "gap_is_direct": true, "least_direct_gap_eV": 4.79, "density_g_per_cm3": 3.31, "volume_Å3_per_atom": 37.54, "magnetic_order": "none", "formation_energy_with_spin_orbit_eV_per_atom": -1.953, "band_gap_with_spin_orbit_eV": 4.62, "least_direct_gap_with_spin_orbit_eV": 4.62, "dimensions_of_bonding": 3, "is_polar": false, "nearest_neighbours_Å": {"K–Br": 3.17, "Fr–Br": 3.54}, "neighbours": {"Fr": "6 Br at 3.54 Å [FrBr₆ octahedron]", "K1": "6 Br (2 at 3.17 and 4 at 3.37 Å) [KBr₆ octahedron, angles 83 to 97°]", "K2": "6 Br (2 at 3.32, 2 at 3.33 and 2 at 3.34 Å) [KBr₆ octahedron, angles 87 to 97°]", "K3": "6 Br (2 at 3.20, 2 at 3.32 and 2 at 3.39 Å) [KBr₆ octahedron, angles 86 to 98°]", "Br1": "5 K (1 at 3.17, 2 at 3.32 and 2 at 3.34 Å) and 1 Fr at 3.54 Å", "Br2": "5 K at 3.20 to 3.39 Å and 1 Fr at 3.54 Å"}, "lowest_mixture_of_other_formulas": [{"formula": "KBr", "space_group": "Fm-3m", "share_of_atoms": 0.833, "formation_energy_eV_per_atom": -1.979, "structure_is_from": "the Materials Project"}, {"formula": "FrBr", "space_group": "Pm-3m", "share_of_atoms": 0.167, "formation_energy_eV_per_atom": -1.992, "structure_is_by_analogy": true}], "energy_above_that_mixture_meV_per_atom": 27}, "notes_on_the_results": {"notes": ["The relaxed crystal is itself among the listed phases, one built by analogy with a form of CsK₅Br₆.", "No moments survive from a start with parallel spins.", "The band gap is direct, at Γ."]}, "run_times": {"relaxation_and_ground_state": ["The learned potential PET-MAD, first guess at the structure, which DFT may not use (12 atoms): 10 s on 4 vCPUs (AMD EPYC).", "r²SCAN+rVV10 single point, 2 runs (12 atoms): 32 s (20 k-points) and 2.1 min (3×3×3 k-mesh, spin-polarised) on 4 vCPUs (Intel Xeon).", "r²SCAN+rVV10 relaxation, 2 runs (12 atoms): 16 s (100 k-points, 2 steps) and 50 s (3×3×3 k-mesh, 6 steps) on 16 vCPUs.", "r²SCAN+rVV10 single point with band energies (12 atoms, 3×3×3 k-mesh, bands at 75 k-points): 25 s on 16 vCPUs (Intel Xeon).", "r²SCAN+rVV10 single point with band energies (12 atoms, 3×3×3 k-mesh, bands at 5 k-points): 36 s on 4 vCPUs (Intel Xeon).", "r²SCAN+rVV10+SOC single point with band energies, 2 runs (12 atoms, 20 k-points): 75 s (bands at 10 k-points) and 5.8 min (with a search for the band edges over many further k-points) on 16 vCPUs (Intel Xeon).", "Together these used 2.5 vCPU-hours."]}}